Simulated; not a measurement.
{"step": "CHCHCH* → C2H2* + CH*", "face": "C54-TiSi₂(131)", "about": "Part of a network of reactions for the thermal atomic layer deposition of TiSi2 on itself. The slab was cut from the crystal at rev-vdW-DF2's lattice (a = 4.805, b = 8.267, c = 8.541 Å), and is 7.5 Å thick, with its lowest 50% of atoms held and Si and Ti outermost. In rev-vdW-DF2 its surface energy is 10% above that of the lowest face that was tried, (111), at chemical potentials midway between those of the film's equilibria with its two neighbouring solids. In rev-vdW-DF2's tests of this slab with Cl, CO and an adatom, a finer k-mesh than the energies' moved an energy of adsorption by up to 0.01 eV (0.8%), a wider cell (where the site was the same) by 0.008 eV (0.5%), and more held layers by 0.01 eV (0.7%), where the percentages are of those energies' mean size. By rev-vdW-DF2's static energies this ending would take up more Si even at the film's Si-poor limit, so a lone fragment here binds to a face that would probably be partly covered. The film is taken to be this form of the crystal, though it may grow in another, or be amorphous.", "method": "Plane-wave PAW DFT in our DFT code. rev-vdW-DF2 made the structures and vibrations, from starts that learned potentials proposed, and r²SCAN+rVV10, optB88-vdW and RPBE are single points on those structures. optB88-vdW is close kin to rev-vdW-DF2, so their agreement shows little, and RPBE has no dispersion, so it binds large fragments too weakly. A star marks what is adsorbed. Each fragment is alone in its cell on a clean face, where a film that grows is crowded and rough. Energies are electronic, with no zero-point energy unless they say so. The slab is Ti24Si48, with its lowest 36 atoms held, in a cell of 1.11 nm² by 22.5 Å, with a dipole correction. Its k-mesh is 2×2 shifted for structures and 3×3 shifted for energies, which are extrapolated from a Gaussian smearing of 0.2 eV. Each energy had a search for lower electronic states. rev-vdW-DF2's also tested for a magnet, and the other methods have spin only where it found one. Wavenumbers are with the slab held still, so by the reduced mass the stretch of a bond to one of its atoms is too low, by up to about half where that atom is much the lighter. Reactants and products are each at their lowest found, and apart, from runs that aren't among those timed here. Atoms count as bonded within 1.22 times the sum of their covalent radii plus 0.1 Å, and hollows of different stacking aren't told apart.", "search": "The learned potential PET-MAD began 18 scans and 40 guesses with the bonds half made, and refined the lowest, which it also tried at 24 other places. Another learned potential climbed from 32 copies of the lowest tops. DFT tried 4 of the lowest paths, and a lower one may exist. Moves between sites and conformers are taken to be faster than the step. One calculator jumped between all these structures, which is the likely cause of any warning on its trajectory's energy.", "known_errors": ["Against 15 barriers of small molecules on Ru, Rh, Ir and NiAl, derived from measurements (three are those of functionals that match molecular beams, one of them RPBE), the mean absolute error was 0.41 eV (46% of the mean size) in rev-vdW-DF2, 0.50 (55%) in r²SCAN+rVV10, 0.35 (39%) in optB88-vdW and 0.16 (18%) in RPBE. On average rev-vdW-DF2 put the 7 from the gas 0.56 eV (77%) too low, the 5 splittings on the surface 0.29 eV (31%) too low and the 3 recombinations 0.28 eV (22%) too high. In rev-vdW-DF2, 29 differences between them of over 0.2 eV (0.87 on average) were 58% off, and 86% had the right sign. So rev-vdW-DF2 missed our pass mark (0.2 eV and 25%, with differences under 50% off and 85% right in sign). RPBE met it. Trends between faces are barely tested. No measured case had a halogen, a precursor or a large ligand, or was on Mo or a silicide.", "A random 162 steps were searched again on PET-MAD alone, about three times as hard and from another seed. In rev-vdW-DF2 its top was over 0.1 eV lower (about 14% of a typical barrier) in 24, and that much higher in 11. Only 10 of the lower ones were converged saddles that lead to the products, and those were at most 0.5 eV lower.", "As a test of the program alone, VASP made r²SCAN+rVV10 single points on the same structures for 1099 steps of smaller fragments without spin. Its barriers differed from our DFT code's by a mean 0.004 eV (0.6% of their mean size), and by at most 0.03."], "outcome": "The top is a saddle that was converged on DFT's forces, with a negative curvature along its mode. DFT relaxations from its two sides gave the structures before and after it. Those could stop at 0.05 eV/Å, so either may be a shelf and no true minimum.", "top_above_the_reactants_eV": {"rev-vdW-DF2": 1.26, "r²SCAN+rVV10": 1.32, "optB88-vdW": 1.28, "RPBE": 1.25, "range": "0.07 eV, 5% of their mean size (0.06 eV without RPBE)"}, "reaction_energy_eV": {"rev-vdW-DF2": 0.02, "r²SCAN+rVV10": -0.16, "optB88-vdW": -0.07, "RPBE": -0.02, "range": "0.18 eV, of values near zero (0.18 eV without RPBE)", "signs": "too near zero to tell"}, "rates": {"about": "By transition-state theory, at kT/h over the highest in free energy of the top and the two sides, with no tunnelling, diffusion or count of equivalent paths. Where two fragments meet, a constant is per site, and is to be multiplied by both coverages. The adsorbate's atoms vibrate harmonically on a rigid slab, with imaginary modes and those under 50 cm⁻¹ raised to that, which understates the entropy of what is loosely bound.", "°C": [200, 300, 400], "forward": {"rev-vdW-DF2_zero_point_change_to_the_top_eV": -0.1, "rev-vdW-DF2_prefactor_over_the_top_at_300_°C_per_s": "1.2e+13", "log10_rate_constant_per_s": {"rev-vdW-DF2": [0.6, 2.9, 4.5], "r²SCAN+rVV10": [0.0, 2.3, 4.0], "optB88-vdW": [0.5, 2.7, 4.3], "RPBE": [0.8, 3.0, 4.5], "range": [0.8, 0.7, 0.5], "range_without_RPBE": [0.6, 0.6, 0.5]}}, "backward": {"rev-vdW-DF2_zero_point_change_to_the_top_eV": -0.05, "rev-vdW-DF2_prefactor_over_the_top_at_300_°C_per_s": "9.0e+12", "log10_rate_constant_per_s": {"rev-vdW-DF2": [0.3, 2.5, 4.1], "r²SCAN+rVV10": [-2.3, 0.4, 2.3], "optB88-vdW": [-0.9, 1.6, 3.3], "RPBE": [-0.1, 2.2, 3.9], "range": [2.6, 2.1, 1.8], "range_without_RPBE": [2.6, 2.1, 1.8]}}}, "in_rev-vdW-DF2": {"apart": {"CHCHCH*": "C to 1 Si and 1 Ti; C to 1 Ti; C to 1 Si and 2 Ti", "CH*": "C to 2 Si and 2 Ti", "C2H2*": "C to 1 Si and 1 Ti (×2)"}, "along_the_path": {"before": {"eV_against_the_top_on_the_structures_mesh": -0.23, "parting_C1–C3_Å": 1.46, "bonded": "C to 1 Si and 1 Ti; C to 2 Ti; H to 1 Ti; C to 1 Si and 2 Ti"}, "top": {"eV_against_the_top_on_the_structures_mesh": 0.0, "parting_C1–C3_Å": 1.92, "bonded": "C to 2 Si and 1 Ti; C to 2 Ti; C to 1 Si and 2 Ti"}, "after": {"eV_against_the_top_on_the_structures_mesh": -0.55, "parting_C1–C3_Å": 3.07, "bonded": "C to 2 Si and 1 Ti; C to 2 Ti; C to 1 Si and 1 Ti"}}, "at_the_top": {"bonds_to_the_slab_Å": {"C1–Si(s)": [1.92, 2.02], "C1–Ti(s)": [2.14], "C3–Ti(s)": [2.13, 2.37], "C5–Si(s)": [1.88], "C5–Ti(s)": [2.35, 2.65]}, "own_bonds_Å": {"C1–H2": 1.09, "C1–C3": 1.92, "C3–H4": 1.1, "C3–C5": 1.41, "C5–H6": 1.1}, "bader_charge_e": -2.61, "bader_charges_e": {"C1": -1.38, "H2": 0.07, "C3": -0.41, "H4": 0.04, "C5": -0.96, "H6": 0.04}, "work_function_eV": {"clean": 4.38, "with_it": 4.09}, "d_band_centre_of_the_bonded_atoms_when_clean_eV": 1.09, "largest_move_of_a_slab_atom_Å": 0.21, "wavenumbers_cm-1": "259i 219 260 313 456 496 536 572 652 758 838 887 1044 1167 1210 2935 2985 3046", "structure_Å": "C1 0.00 0.00 1.13; H2 0.06 -0.15 2.21; C3 0.04 1.92 1.28; H4 -0.74 1.95 2.06; C5 1.20 2.71 1.40; H6 1.60 3.03 2.37; Ti(s) 0.57 1.10 -0.62; Si(s) 1.11 -1.35 0.11; Si(s) -1.61 -0.29 0.13; Ti(s) -0.29 3.87 -0.01; Si(s) 2.34 3.00 -0.07"}}, "run_times": ["a search for a fragment's poses with the learned potential PET-MAD (78 atoms): 457 s on 16 vCPUs (AMD EPYC).", "a search for a step's saddles with the learned potential PET-MAD (78 atoms): 766 s on 16 vCPUs (AMD EPYC).", "rev-vdW-DF2 search for a saddle and its ends in our DFT code, with the learned potential PET-MAD choosing the steps, 2 runs (78 atoms): 475 to 1,610 s each on 16 vCPUs (Intel Xeon).", "rev-vdW-DF2 relaxation of a slab in our DFT code (72 atoms): 31 s on 16 vCPUs (AMD EPYC).", "rev-vdW-DF2 single point on a slab in our DFT code, with a search for lower electronic states, 3 runs (72 to 78 atoms): 17 to 371 s each on 16 vCPUs (AMD EPYC, Intel Xeon).", "r²SCAN+rVV10 single point on a slab in our DFT code, with a search for lower electronic states, 2 runs (72 to 78 atoms): 97 to 309 s each on 16 vCPUs (AMD EPYC, Intel Xeon).", "optB88-vdW single point on a slab in our DFT code, with a search for lower electronic states, 2 runs (72 to 78 atoms): 32 to 41 s each on 16 vCPUs (AMD EPYC).", "RPBE single point on a slab in our DFT code, with a search for lower electronic states, 2 runs (72 to 78 atoms): 33 to 38 s each on 16 vCPUs (AMD EPYC, Intel Xeon).", "searches for saddles and their ends with a learned potential, and not DFT (78 atoms): 17 s on one shared H100.", "rev-vdW-DF2 force constants of an adsorbate by finite differences in our DFT code (78 atoms): 640 s on 16 vCPUs (AMD EPYC)."]}